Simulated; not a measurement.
{"formula": "GaPuF6", "space_group": "R-3m", "property": "relaxed structure and formation energy", "method": {"name": "r²SCAN", "program": "dft", "known_error": "On compounds of Pa to Cm in our tests, with or without rVV10, it missed over 50 measured formation enthalpies by 0.07 to 0.08 eV per atom and 147 volumes by 2.2% on average."}, "notes": ["A learned potential took the relaxation's first steps, and DFT finished it. No distortion of lower symmetry was looked for, except any that an order of spins or orbitals brings, so the crystal may be unstable against one.", "The hull is built from a list of measured and predicted phases of these elements, in the same method. Most of those were relaxed by a learned potential and then loosely by DFT, which in a few left the potential's cell as it was.", "In our tests the cohesive energies of Th to Cm missed by up to 1 eV per atom.", "The density takes Pu's mass number as 244.", "Our list of phases has no other structure of this formula, so none was compared.", "A partly filled 5f shell has several states in r²SCAN, and a calculation can end in one that is up to 0.1 eV per atom above the lowest, with another gap and another ranking of the magnetic orders. An order of the 5f electrons can distort a crystal far more here than it really does: in our tests it strained a cubic one by 3.5%.", "The moments on plutonium are the spins alone, without the orbital moment, which opposes the spin and is usually as large or larger. The real moments on plutonium, and their order, may be quite different, or they may vanish. With five 5f electrons plutonium's real moment is about 1 μB at most, and with six it is zero, so a larger spin here doesn't mean a larger real moment.", "Plutonium has no stable isotope, so this crystal is radioactive.", "Whether the band gap is direct is left open, since the calculated cell, of 16 atoms, is nearly 2 copies of a smaller one, whose bands it folds together. r²SCAN puts the filled 5f levels of plutonium too high and the empty ones too low, so the real gap may be much wider than r²SCAN's, as it was by 1.5 to 2 eV in our tests of three dioxides.", "r²SCAN can choose the wrong magnetic order, or give one to a crystal that really has none."], "caution": "Some of these results are doubtful; see the notes after them.", "values": {"formation_energy_eV_per_atom": -3.455, "energy_above_hull_meV_per_atom": 93, "cohesive_energy_eV_per_atom": 4.87, "band_gap_eV": 0.84, "density_g_per_cm3": 4.89, "volume_Å3_per_atom": 18.16, "magnetic_order": "ferromagnetic", "kind_of_order_is_decided_in_this_method": false, "net_moment_μB_per_formula_unit": 5.0, "dimensions_of_bonding": 3, "is_polar": false, "nearest_neighbours_Å": {"Ga–F": 1.89, "Pu–F": 2.29}, "neighbours": {"Ga": "6 F at 1.89 Å [GaF₆ octahedron]", "Pu": "6 F at 2.29 Å [PuF₆ octahedron, angles 85 to 95°]", "F": "1 Ga at 1.89 Å and 1 Pu at 2.29 Å"}, "lowest_mixture_of_other_formulas": [{"formula": "GaF3", "space_group": "R-3c", "share_of_atoms": 0.5, "formation_energy_eV_per_atom": -2.903, "structure_is_from": "the Materials Project"}, {"formula": "PuF3", "space_group": "P6_3cm", "share_of_atoms": 0.5, "formation_energy_eV_per_atom": -4.194, "structure_is_by_analogy": true}], "energy_above_that_mixture_meV_per_atom": 93}, "structure": {"cell": {"a": 5.77, "c": 15.116}, "sites": [["Ga", "3a", 0, 0, 0], ["Pu", "3b", 0, 0, 0.5], ["F", "18h", 0.1538, 0.8462, 0.0725]], "relaxed_in": "r²SCAN", "before_relaxation": {"source": "a calculated one from the Alexandria database", "space_group": "Fm-3m", "cell": {"a": 8.416}, "sites": [["Ga", "4a", 0, 0, 0], ["Pu", "4b", 0.5, 0.5, 0.5], ["F", "24e", 0.2283, 0, 0]]}}, "notes_on_the_results": {"notes": ["The crystal's relaxation began in space group Fm-3m with 8 atoms in the primitive cell, and didn't keep that symmetry.", "Through its 6 F, Ga shares corners with 6 Pu. Through its 6 F, Pu shares corners with 6 Ga.", "The formation energy is relative to α-Ga, distorted δ-Pu (not its usual form, antiferromagnetic in r²SCAN, unlike the real metal) and F₂ molecules.", "The magnetic order is undecided, since the lowest states are too close to rank with confidence.", "The gap depends on the order: in r²SCAN and on the same k-points, another state, with opposed spins and no net moment, has a gap that is 0.06 eV wider.", "Its bands and formation energy have no values with spin–orbit coupling, since the further runs for that didn't find the crystal's gap again, even without the coupling. In r²SCAN their gaps are 0.53 eV with it and none without it, on their own k-mesh."]}, "run_times": {"relaxation_and_ground_state": ["The learned potential PET-OMat, first guess at the structure, which DFT may not use (8 atoms): 7 s on 4 vCPUs (AMD EPYC).", "r²SCAN single point, 14 runs (spin-polarised): from 5 s (8 atoms, 4×4×4 k-mesh) to 24 s (16 atoms, 64 k-points, light settings) on 4 vCPUs (AMD EPYC), summing to 3.3 min.", "r²SCAN single point, 3 runs (spin-polarised): from 20 s (8 atoms, 700 k-points) to 79 s (16 atoms, 320 k-points) on 16 vCPUs (Intel Xeon), summing to 2.2 min.", "r²SCAN relaxation, 10 runs (spin-polarised): from 19 s (8 atoms, 7×7×7 k-mesh, 5 steps) to 3.8 min (16 atoms, 196 k-points, 10 steps) on 16 vCPUs, summing to 17 min.", "r²SCAN relaxation (8 atoms, 75 k-points, spin-polarised, 10 steps): 64 s on 4 vCPUs (AMD EPYC).", "r²SCAN single point with band energies, 4 runs (16 atoms, 320 k-points, spin-polarised): from 21 s to 60 s (both of those: bands at 51 k-points) on 16 vCPUs, summing to 2.7 min.", "r²SCAN single point with band energies (16 atoms, 49 k-points, bands at 12 k-points, spin-polarised): 22 s on 4 vCPUs (AMD EPYC).", "r²SCAN+SOC single point with band energies, 2 runs (16 atoms, 49 k-points): 50 s (bands at 12 k-points) and 5.8 min (with a search for the band edges over many further k-points) on 16 vCPUs.", "Together these used 8.0 vCPU-hours."]}}